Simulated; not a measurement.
{"formula": "InPO3", "space_group": "P-42_1c", "property": "band gap", "method": {"name": "HSE06, without phonons or spin–orbit coupling, but for the values that name the coupling", "program": "dft", "known_error": "In our tests on 31 oxides and halides of Zn, Cd, Ga, In, Ge, Sn or Sb, HSE06's gap was nearly always narrower than the measured one, by 0.55 eV on average."}, "notes": ["HSE06's band edges were sought on its k-mesh, at points where the ground state's bands lie at or near their edges, and where its own levels pointed to a narrower gap. So a place that symmetry doesn't fix is usually taken from those bands, and is only rough.", "Coordinates of k are in the reciprocal axes of the conventional cell."], "caution": "The crystal's structure or ground state is in some doubt; see the notes after the results.", "values": {"band_gap_eV": 2.89, "gap_type": "indirect", "valence_top_at": "Γ", "conduction_bottom_at": "near k = (0.15, 0.15, 0.05)", "least_direct_gap_eV": 2.98, "least_direct_gap_at": "near k = (0.09, 0.08, 0)", "band_gap_with_spin_orbit_eV": 2.86}, "structure": {"cell": {"a": 7.487, "c": 11.159}, "sites": [["In", "4c", 0, 0, 0.1682], ["In", "4d", 0, 0.5, 0.2115], ["P", "8e", 0.1529, 0.2223, 0.4709], ["O", "8e", 0.0563, 0.8059, 0.4417], ["O", "8e", 0.1128, 0.3181, 0.0435], ["O", "8e", 0.2007, 0.7539, 0.6463]], "relaxed_in": "r²SCAN+rVV10", "starting_structure": "a calculated one from the Alexandria database"}, "ground_state": {"method": "r²SCAN+rVV10", "program": "dft", "energy_above_hull_meV_per_atom": 182, "band_gap_eV": 2.31, "magnetic_order": "none"}, "notes_on_the_results": {"notes": ["At their nearest, the two edges' k-points lie 0.18 Å⁻¹ apart.", "The gap with spin–orbit coupling is HSE06's, less the 0.03 eV that the coupling takes from the gap in r²SCAN on this structure.", "The remaining notes are on the crystal's structure and ground state.", "The crystal's strongest bonds, judged by their lengths, formed layers before its relaxation, and now form a three-dimensional network."]}, "run_times": {"this_property": ["HSE06 single point with band energies (40 atoms, 18 k-points, bands at 6 k-points): 97 s on 16 vCPUs (Intel Xeon).", "r²SCAN single point (40 atoms, 18 k-points): 29 s on 4 vCPUs (Intel Xeon).", "r²SCAN single point (40 atoms, 64 k-points): 11 s on 16 vCPUs (AMD EPYC).", "r²SCAN single point with band energies, 5 runs (40 atoms, 18 k-points): from 17 s (bands at 31 k-points) to 30 s (bands at 29 k-points) on 16 vCPUs, summing to 1.9 min.", "r²SCAN+SOC single point with band energies (40 atoms, 18 k-points, with a search for the band edges over many further k-points): 3.4 min on 16 vCPUs (Intel Xeon).", "Together these used 1.9 vCPU-hours.", "Of these, the runs added for a study of the band edges with spin–orbit coupling (methods run: r²SCAN, r²SCAN+SOC) used 90 vCPU-minutes.", "A calculation may also rest on runs that weren't added for it."]}}